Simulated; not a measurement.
{"step": "Ru(tmm)(CO)3* + O* → Ru(CH2C(CH)CH2)(CO)3* + OH*", "covered_by": "O*, 16 in the cell, or 10.1 a nm²", "abbreviations": {"tmm": "trimethylenemethane, C4H6"}, "face": "Ru(0001)", "about": "Part of a network of reactions for the thermal atomic layer deposition of Ru on itself. The slab was cut from the crystal at rev-vdW-DF2's lattice (a = 2.711, c = 4.276 Å), and is 6.4 Å thick, with its lowest 50% of atoms held. In rev-vdW-DF2's tests of this slab with Cl, CO and an adatom, a finer k-mesh than the energies' moved an energy of adsorption by up to 0.01 eV (0.5%), a wider cell (where the site was the same) by 0.01 eV (0.6%), and more held layers by 0.07 eV (3.3%), where the percentages are of those energies' mean size.", "method": "Plane-wave PAW DFT in our DFT code. rev-vdW-DF2 made the structures and vibrations, from starts that learned potentials proposed, and r²SCAN+rVV10, optB88-vdW and RPBE are single points on those structures. optB88-vdW is close kin to rev-vdW-DF2, so their agreement shows little. RPBE has no dispersion, so it binds large fragments too weakly, to the slab and to each other. A star marks what is adsorbed. Energies are electronic, with no zero-point energy unless they say so. PET-MAD ran with D3 dispersion. The slab is Ru100, with its lowest 50 atoms held, in a cell of 1.59 nm² by 27.5 Å, with a dipole correction. Its k-mesh is 2×2 shifted for structures and 3×3 shifted for energies, which are extrapolated from a Gaussian smearing of 0.2 eV. Each energy had a search for lower electronic states. rev-vdW-DF2's also tested for a magnet, and the other methods have spin only where it found one. In a bond or a structure the slab's atoms are marked (s) and the layer's (l), and z is from the slab's highest atom under the layer alone. Atoms count as bonded within 1.22 times the sum of their covalent radii plus 0.1 Å, and hollows of different stacking aren't told apart. Wavenumbers are with the slab held still, so by the reduced mass the stretch of a bond to one of its atoms is too low, by up to about half where that atom is much the lighter. The layer is held still too, so the stretch of a heavy atom's bond to one of its light atoms can be several times too low. The layer's copies are spectators, and whatever the equation names is added to them. Every structure has that same count, which stay whole on the slab but are arranged anew, and its energy is taken against the layer alone, as its own search arranged it, which needn't be the lowest way. What is added can squeeze the spectators into the rest of a small cell, which can cost more than on a wide face at this coverage. Only a metal atom that is added, bare or in a complex, may bond to spectators, and not if one of its ligands is their like. Any other bond to one counts as another species, and so as another step. Whether such a layer would form, or last at a process's temperature, isn't tested here. Each reactant and product is at its lowest found, in a cell of its own with the whole layer. But Ru(tmm)(CO)3* was sought by landing the free molecule, so a lower form may lie behind a barrier. A path may pass through such a form, and the values still count from the given one.", "the_layer_alone_in_rev-vdW-DF2": {"copies_by_their_bonds": {"O to 3 Ru": 16}}, "search": "The learned potential PET-MAD began 18 scans and 40 guesses with the bonds half made, tried tops in 64 further arrangements of the spectators, and refined the lowest. Another search began from a low pose of Ru(tmm)(CO)3* that DFT had relaxed. DFT tried only the lowest few paths, and a lower one may exist. Moves between sites, of the spectators too, are taken to be faster than the step.", "known_errors": ["Against 15 barriers of small molecules on Ru, Rh, Ir and NiAl, derived from measurements (three are those of functionals that match molecular beams, one of them RPBE), the mean absolute error was 0.41 eV (46% of the mean size) in rev-vdW-DF2, 0.50 (55%) in r²SCAN+rVV10, 0.35 (39%) in optB88-vdW and 0.16 (18%) in RPBE. On average rev-vdW-DF2 put the 7 from the gas 0.56 eV (77%) too low, the 5 splittings on the surface 0.29 eV (31%) too low and the 3 recombinations 0.28 eV (22%) too high. In rev-vdW-DF2, 29 differences between them of over 0.2 eV (0.87 on average) were 58% off, and 86% had the right sign. So rev-vdW-DF2 missed our pass mark (0.2 eV and 25%, with differences under 50% off and 85% right in sign). RPBE met it. Trends between faces are barely tested. No measured case had a halogen, a precursor or a large ligand, or was on Mo or a silicide.", "In all 26 whole reactions that were checked against tabulated enthalpies (of metal halides, carbonyls and RuO₄), all four methods put the way from the gaseous precursor to the film too far uphill, by a mean 1.6 to 1.9 eV a molecule (47% to 57% of the mean size). Their spread doesn't show this error, and how it's shared among the steps is unknown.", "That check is of clean faces. Among spectators only two values were checked, water's binding among O on Ru and CO's barrier to burning among O on Rh (with 0.44 of a layer, against the measured 0.5), and the mean absolute error was 0.18 eV (20% of the mean size) in rev-vdW-DF2, 0.33 (37%) in r²SCAN+rVV10, 0.18 (21%) in optB88-vdW and 0.27 (30%) in RPBE. These are too few for a pass.", "A lower arrangement may exist. A fragment that is no step's reactant has seldom had such a start.", "Of 161 random states and tops on covered faces, a search twice as long from another seed found one lower by over 0.1 eV for 29 (18%), by 1.12 eV at most, and only a higher one for 25. It found one for 1 of the 2 that had none.", "In 14 random cases with no spin in the narrower cells, VASP's r²SCAN+rVV10 gave the saddles' heights over their two ends within 0.008 eV of this program's on average (1.0% of their mean size), and 0.04 eV at worst."], "outcome": "The top is a saddle that was converged on DFT's forces, with a negative curvature along its mode. DFT relaxations from its two sides gave the structures before and after it. Those could stop at 0.05 eV/Å, so either may be a shelf and no true minimum.", "top_above_the_reactants_eV": {"covered": {"rev-vdW-DF2": 1.61, "r²SCAN+rVV10": 1.63, "optB88-vdW": 1.68, "RPBE": 1.88, "range": "0.27 eV, 16% of their mean size (0.07 eV without RPBE)"}, "clean": {"rev-vdW-DF2": 1.5, "r²SCAN+rVV10": 1.6, "optB88-vdW": 1.6, "RPBE": 1.65}}, "rise_of_the_top_from_the_clean_face_eV": {"rev-vdW-DF2": 2.86, "r²SCAN+rVV10": 2.81, "optB88-vdW": 2.67, "RPBE": 3.18, "range": "0.51 eV, 18% of their mean size (0.19 eV without RPBE)", "signs": "agree"}, "rates": {"about": "By transition-state theory, at kT/h over the highest in free energy of the top and the two sides, with no tunnelling, diffusion or count of equivalent paths. Where two fragments meet, a constant is per site, and is to be multiplied by both coverages. The adsorbate's atoms vibrate harmonically on a rigid slab, with imaginary modes and those under 50 cm⁻¹ raised to that, which understates the entropy of what is loosely bound. They leave out the layer's own vibrations and the entropy of its arrangements. The products apart have no energy here, so no rise to them is counted.", "°C": [200, 300, 400], "forward": {"rev-vdW-DF2_zero_point_change_to_the_top_eV": -0.16, "rev-vdW-DF2_prefactor_over_the_top_at_300_°C_per_s": "2.8e+12", "log10_rate_constant_per_s": {"rev-vdW-DF2": [-3.0, -0.3, 1.6], "r²SCAN+rVV10": [-3.2, -0.5, 1.5], "optB88-vdW": [-3.9, -1.0, 1.1], "RPBE": [-5.9, -2.7, -0.4], "range": [2.9, 2.4, 2.0], "range_without_RPBE": [0.9, 0.7, 0.5]}}}, "in_rev-vdW-DF2": {"apart": {"Ru(tmm)(CO)3*": "Ru to 3 Ru; C to 1 Ru (×2)", "O*": "O to 3 Ru"}, "along_the_path": {"before": {"eV_against_the_top_on_the_structures_mesh": -1.28, "parting_C2–H4_Å": 1.09, "forming_H4–O18_Å": 2.46, "bonded": "Ru to 3 Ru; C to 1 Ru (×2); O to 3 Ru"}, "top": {"eV_against_the_top_on_the_structures_mesh": 0.0, "parting_C2–H4_Å": 1.48, "forming_H4–O18_Å": 1.14, "bonded": "Ru to 3 Ru; C to 1 Ru (×3); O to 3 Ru"}, "after": {"eV_against_the_top_on_the_structures_mesh": -0.36, "parting_C2–H4_Å": 3.06, "forming_H4–O18_Å": 0.98, "bonded": "Ru to 3 Ru; C to 1 Ru (×3); O to 3 Ru"}}, "at_the_top": {"bonds_to_the_slab_Å": {"Ru1–Ru(s)": [2.77, 2.79, 3.01], "C2–Ru(s)": [2.18], "C12–Ru(s)": [2.04], "C14–Ru(s)": [2.03], "O18–Ru(s)": [2.06, 2.09, 2.35]}, "own_bonds_Å": {"Ru1–C2": 2.33, "Ru1–C5": 2.07, "C2–C5": 1.46, "Ru1–C6": 2.26, "C5–C6": 1.42, "Ru1–C9": 2.25, "C5–C9": 1.43, "Ru1–C12": 2.14, "C12–O13": 1.17, "Ru1–C14": 2.11, "C14–O15": 1.18, "Ru1–C16": 1.9, "C16–O17": 1.15}, "bader_charge_e": -0.72, "bader_charges_e": {"Ru1": 0.7, "C2": -0.44, "C5": -0.06, "C6": -0.1, "C9": -0.1, "C12": 0.79, "O13": -1.06, "C14": 0.79, "O15": -1.07, "C16": 1.0, "O17": -1.07, "O18": -0.9}, "work_function_eV": {"the_layer_alone": 6.42, "with_it": 5.62}, "wavenumbers_cm-1": "1026i 65 75 87 95 111 127 143 158 187 213 217 251 281 292 316 323 353 368 394 411 429 442 452 468 477 517 541 546 571 732 784 799 842 928 940 960 992 1010 1103 1225 1264 1341 1361 1454 1468 1805 1829 2027 3008 3044 3058 3141 3155", "to_the_nearest_spectators_Å": ["H3–O(l) 1.99", "H7–O(l) 2.48", "C12–O(l) 2.85"], "structure_Å": "Ru1 0.00 0.00 2.38; C2 -1.78 1.49 2.14; H3 -1.36 2.50 2.25; H4 -3.18 1.91 1.96; C5 -1.62 0.80 3.41; C6 -1.86 -0.60 3.52; H7 -2.60 -1.08 2.87; H8 -1.62 -1.11 4.45; C9 -0.50 1.27 4.16; H10 -0.16 2.30 4.05; H11 -0.24 0.78 5.10; C12 1.61 1.35 1.98; O13 2.31 1.92 2.73; C14 -0.22 -2.04 1.89; O15 -0.28 -2.97 2.61; C16 1.32 -0.79 3.50; O17 2.10 -1.21 4.22; O18 -4.08 2.42 1.47; Ru(s) -0.25 -1.36 -0.02; Ru(s) -1.58 0.99 0.02; Ru(s) 1.11 1.01 0.03; Ru(s) -4.29 1.10 -0.10; Ru(s) -5.59 3.31 -0.09; Ru(s) -3.03 3.30 -0.11; O(l) -1.65 4.07 1.07; O(l) -4.24 -0.46 1.12; O(l) 1.09 4.04 1.21"}}, "notes": ["Some of the clean face's values are from a cell of another width."], "doubts": ["Some of these results are doubtful; see the notes after them."], "notes_on_the_results": {"doubts": ["In rev-vdW-DF2 1 of 5 starts of Ru(tmm)(CO)3* on the clean face didn't stay as they were. The lowest of those became Ru(tmm)(CO)2* + CO*, 0.20 eV below the given state, which may be short-lived."]}, "run_times": ["a search for a fragment's layers with the learned potential PET-MAD (137 atoms): 3,325 s on 16 vCPUs (AMD EPYC).", "anneals by molecular dynamics, and relaxations with a learned potential, and not DFT (116 atoms): 103 s on one shared H100.", "relaxations with a learned potential, and not DFT (116 atoms): 1 s on one shared H100.", "rev-vdW-DF2 relaxation of a slab in our DFT code, 4 runs (116 atoms): 72 to 121 s each on 16 vCPUs (AMD EPYC).", "rev-vdW-DF2 single point on a slab in our DFT code, with a search for lower electronic states, 3 runs (116 atoms): 77 to 1,006 s each on 16 vCPUs (AMD EPYC).", "a search for a fragment's poses with the learned potential PET-MAD (117 atoms): 906 s on 16 vCPUs (AMD EPYC).", "a search for a step's saddles with the learned potential PET-MAD, 3 runs (118 to 134 atoms): 546 to 1,510 s each on 16 vCPUs (AMD EPYC).", "a search for a fragment's poses among spectators with the learned potential PET-MAD (133 atoms): 1,175 s on 16 vCPUs (AMD EPYC).", "rev-vdW-DF2 search for a saddle and its ends in our DFT code, with the learned potential PET-MAD choosing the steps, 2 runs (134 atoms): 1,879 to 2,018 s each on 16 vCPUs (AMD EPYC).", "r²SCAN+rVV10 single point on a slab in our DFT code, with a search for lower electronic states, 2 runs (116 to 134 atoms): 572 to 605 s each on 16 vCPUs (AMD EPYC).", "optB88-vdW single point on a slab in our DFT code, with a search for lower electronic states, 2 runs (116 to 134 atoms): 109 to 148 s each on 16 vCPUs (AMD EPYC).", "RPBE single point on a slab in our DFT code, with a search for lower electronic states, 2 runs (116 to 134 atoms): 77 to 331 s each on 16 vCPUs (AMD EPYC, Intel Xeon).", "a run of our DFT code that needed more memory (134 atoms): 384 s on 16 vCPUs (AMD EPYC).", "rev-vdW-DF2 single point on a slab in our DFT code, with a search for lower electronic states (134 atoms): 462 s on 32 vCPUs (AMD EPYC).", "rev-vdW-DF2 force constants of an adsorbate by finite differences in our DFT code, 3 runs (134 atoms): 1,643 to 4,651 s each on 16 vCPUs (AMD EPYC, Intel Xeon)."]}